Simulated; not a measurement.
{"series": "Permittivity and gap: anatase TiO₂ with 1 M for Ti in 8 formula units, as a (101) film at +2% biaxial strain", "what_changes": "M", "about": "These values are gathered from the members' own records, and the series may have further members that aren't given here. A pair of members is compared in the methods that have both. The methods disagree on it if two put it in opposite orders, each by more than any stated margin, and it's otherwise too close to tell if one is within that margin. Signs are counted likewise. A percentage is null where the mean size is within the margin. Agreement between methods doesn't show that they're right.", "quantities": [{"quantity": "1000 over the static permittivity normal to the film", "methods_and_checks": ["DFT in VASP at 0 K, in small ordered cells, from structures that the learned potential PET-MAD proposed. Each functional has its own relaxations. A ferroelectric cell's permittivity is that of one frozen domain. So a dopant or strain that makes it more polar can lower it here, and yet raise it at room temperature, by bringing the Curie point nearer. No such permittivity has a check against measurements. Of the checks against measurements that bear on such cells, r²SCAN+rVV10 passed 1 and missed 4, as the members' records say. It missed the check of changes with doping and alloying. A doped cell is one arrangement in one shape of cell, either of which can decide the sign of a change."], "members": [{"member": "Hf", "note": "By formal charges, its ions' shifts give a polarisation in µC/cm² of 1.8 in r²SCAN+rVV10, 2.2 in PBEsol and 1.2 in the LDA. Its own record lists a doubt.", "r²SCAN+rVV10": 19.3, "PBEsol": 17.7, "LDA": 22.2}, {"member": "Si", "note": "By formal charges, its ions' shifts give a polarisation in µC/cm² of 1.7 in r²SCAN+rVV10, 1.6 in PBEsol and 1.5 in the LDA.", "r²SCAN+rVV10": 28.3, "PBEsol": 26.9, "LDA": 31.0}, {"member": "Sn", "note": "By formal charges, its ions' shifts give a polarisation in µC/cm² of 0.9 in r²SCAN+rVV10, 1.1 in PBEsol and 0.9 in the LDA.", "r²SCAN+rVV10": 23.1, "PBEsol": 21.5, "LDA": 26.2}, {"member": "Zr", "note": "By formal charges, its ions' shifts give a polarisation in µC/cm² of 2.1 in r²SCAN+rVV10, 2.4 in PBEsol and 1.6 in the LDA. Its own record lists a doubt.", "r²SCAN+rVV10": 18.4, "PBEsol": 17.1, "LDA": 21.7}], "agreement": {"margin": 0.4, "all methods": {"on_each_member's_sign": {"agree": 4, "disagree": 0}, "on_each_pair's_order": {"agree": 6, "disagree": 0}}, "PBEsol against r²SCAN+rVV10": {"on_each_member's_sign": {"agree": 4, "disagree": 0}, "on_each_pair's_order": {"agree": 6, "disagree": 0}, "mean_difference": -1.48, "mean_absolute_difference_as_percent_of_the_mean_size": 6.6, "mean_absolute_difference_in_changes_between_members_as_percent_of_their_mean_size": 3.3}, "LDA against r²SCAN+rVV10": {"on_each_member's_sign": {"agree": 4, "disagree": 0}, "on_each_pair's_order": {"agree": 6, "disagree": 0}, "mean_difference": 3.0, "mean_absolute_difference_as_percent_of_the_mean_size": 13.5, "mean_absolute_difference_in_changes_between_members_as_percent_of_their_mean_size": 6.0}}}, {"quantity": "1000 over the mean static permittivity", "methods_and_checks": ["DFT in VASP at 0 K, in small ordered cells, from structures that the learned potential PET-MAD proposed. Each functional has its own relaxations. A ferroelectric cell's permittivity is that of one frozen domain. So a dopant or strain that makes it more polar can lower it here, and yet raise it at room temperature, by bringing the Curie point nearer. No such permittivity has a check against measurements. Of the checks against measurements that bear on such cells, r²SCAN+rVV10 passed 1 and missed 4, as the members' records say. It missed the check of changes with doping and alloying. A doped cell is one arrangement in one shape of cell, either of which can decide the sign of a change."], "members": [{"member": "Hf", "note": "By formal charges, its ions' shifts give a polarisation in µC/cm² of 1.8 in r²SCAN+rVV10, 2.2 in PBEsol and 1.2 in the LDA. Its own record lists a doubt.", "r²SCAN+rVV10": 16.1, "PBEsol": 15.0, "LDA": 7.6}, {"member": "Si", "note": "By formal charges, its ions' shifts give a polarisation in µC/cm² of 1.7 in r²SCAN+rVV10, 1.6 in PBEsol and 1.5 in the LDA.", "r²SCAN+rVV10": 22.5, "PBEsol": 21.1, "LDA": 25.5}, {"member": "Sn", "note": "By formal charges, its ions' shifts give a polarisation in µC/cm² of 0.9 in r²SCAN+rVV10, 1.1 in PBEsol and 0.9 in the LDA.", "r²SCAN+rVV10": 16.2, "PBEsol": 12.5, "LDA": 19.0}, {"member": "Zr", "note": "By formal charges, its ions' shifts give a polarisation in µC/cm² of 2.1 in r²SCAN+rVV10, 2.4 in PBEsol and 1.6 in the LDA. Its own record lists a doubt.", "r²SCAN+rVV10": 16.4, "PBEsol": 15.1, "LDA": 14.4}], "agreement": {"margin": 0.4, "all methods": {"on_each_member's_sign": {"agree": 4, "disagree": 0}, "on_each_pair's_order": {"agree": 3, "disagree": 2, "too_close_to_tell": 1}}, "PBEsol against r²SCAN+rVV10": {"on_each_member's_sign": {"agree": 4, "disagree": 0}, "on_each_pair's_order": {"agree": 3, "disagree": 0, "too_close_to_tell": 3}, "mean_difference": -1.87, "mean_absolute_difference_as_percent_of_the_mean_size": 10.5, "mean_absolute_difference_in_changes_between_members_as_percent_of_their_mean_size": 40.7}, "LDA against r²SCAN+rVV10": {"on_each_member's_sign": {"agree": 4, "disagree": 0}, "on_each_pair's_order": {"agree": 3, "disagree": 0, "too_close_to_tell": 3}, "mean_difference": -1.17, "mean_absolute_difference_as_percent_of_the_mean_size": 22.9, "mean_absolute_difference_in_changes_between_members_as_percent_of_their_mean_size": 202.6}}}, {"quantity": "the permittivity between fields of ±1 MV/cm normal to the film", "methods_and_checks": ["DFT in VASP at 0 K, in small ordered cells, from structures that the learned potential PET-MAD proposed. Each functional has its own relaxations. Of the checks against measurements that bear on such cells, r²SCAN+rVV10 passed none and missed 1, as the members' records say. A doped cell is one arrangement in one shape of cell, either of which can decide the sign of a change."], "members": [{"member": "Hf", "note": "Its own record lists a doubt.", "r²SCAN+rVV10": 51.0, "PBEsol": 55.1, "LDA": 44.8}, {"member": "Si", "r²SCAN+rVV10": 35.2, "PBEsol": 37.0, "LDA": 32.3}, {"member": "Sn", "r²SCAN+rVV10": 43.1, "PBEsol": 46.1, "LDA": 38.0}, {"member": "Zr", "note": "Its own record lists a doubt.", "r²SCAN+rVV10": 53.4, "PBEsol": 56.9, "LDA": 45.8}], "agreement": {"margin": 1.4, "all methods": {"on_each_member's_sign": {"agree": 4, "disagree": 0}, "on_each_pair's_order": {"agree": 5, "disagree": 0, "too_close_to_tell": 1}}, "PBEsol against r²SCAN+rVV10": {"on_each_member's_sign": {"agree": 4, "disagree": 0}, "on_each_pair's_order": {"agree": 6, "disagree": 0}, "mean_difference": 3.1, "mean_absolute_difference_as_percent_of_the_mean_size": 6.8, "mean_absolute_difference_in_changes_between_members_as_percent_of_their_mean_size": 11.8}, "LDA against r²SCAN+rVV10": {"on_each_member's_sign": {"agree": 4, "disagree": 0}, "on_each_pair's_order": {"agree": 5, "disagree": 0, "too_close_to_tell": 1}, "mean_difference": -5.45, "mean_absolute_difference_as_percent_of_the_mean_size": 11.9, "mean_absolute_difference_in_changes_between_members_as_percent_of_their_mean_size": 24.3}}}, {"quantity": "the gap, in eV", "methods_and_checks": ["DFT in VASP at 0 K, in small ordered cells, from structures that the learned potential PET-MAD proposed. Each functional has its own relaxations, but for the hybrids and any G₀W₀, which are on the r²SCAN+rVV10 structures. Of the checks against measurements that bear on such cells, HSE06 passed 1 and missed none, as the members' records say. A doped cell is one arrangement in one shape of cell, either of which can decide the sign of a change."], "members": [{"member": "Hf", "note": "Its own record lists a doubt.", "r²SCAN+rVV10": 2.59, "PBEsol": 2.22, "LDA": 2.17, "HSE06": 3.74, "dielectric-dependent hybrid": 3.64}, {"member": "Si", "r²SCAN+rVV10": 2.24, "PBEsol": 1.88, "LDA": 1.84, "HSE06": 3.39, "dielectric-dependent hybrid": 3.29}, {"member": "Sn", "r²SCAN+rVV10": 2.59, "PBEsol": 2.21, "LDA": 2.19, "HSE06": 3.76, "dielectric-dependent hybrid": 3.66}, {"member": "Zr", "note": "Its own record lists a doubt.", "r²SCAN+rVV10": 2.59, "PBEsol": 2.21, "LDA": 2.16, "HSE06": 3.74, "dielectric-dependent hybrid": 3.63}], "agreement": {"margin": 0.02, "all methods": {"on_each_member's_sign": {"agree": 4, "disagree": 0}, "on_each_pair's_order": {"agree": 3, "disagree": 0, "too_close_to_tell": 3}}, "PBEsol against r²SCAN+rVV10": {"on_each_member's_sign": {"agree": 4, "disagree": 0}, "on_each_pair's_order": {"agree": 3, "disagree": 0, "too_close_to_tell": 3}, "mean_difference": -0.372, "mean_absolute_difference_as_percent_of_the_mean_size": 14.9, "mean_absolute_difference_in_changes_between_members_as_percent_of_their_mean_size": 6.7}, "LDA against r²SCAN+rVV10": {"on_each_member's_sign": {"agree": 4, "disagree": 0}, "on_each_pair's_order": {"agree": 3, "disagree": 0, "too_close_to_tell": 3}, "mean_difference": -0.412, "mean_absolute_difference_as_percent_of_the_mean_size": 16.5, "mean_absolute_difference_in_changes_between_members_as_percent_of_their_mean_size": 10.5}, "HSE06 against r²SCAN+rVV10": {"on_each_member's_sign": {"agree": 4, "disagree": 0}, "on_each_pair's_order": {"agree": 3, "disagree": 0, "too_close_to_tell": 3}, "mean_difference": 1.16, "mean_absolute_difference_as_percent_of_the_mean_size": 46.2, "mean_absolute_difference_in_changes_between_members_as_percent_of_their_mean_size": 5.7}, "dielectric-dependent hybrid against r²SCAN+rVV10": {"on_each_member's_sign": {"agree": 4, "disagree": 0}, "on_each_pair's_order": {"agree": 3, "disagree": 0, "too_close_to_tell": 3}, "mean_difference": 1.05, "mean_absolute_difference_as_percent_of_the_mean_size": 42.1, "mean_absolute_difference_in_changes_between_members_as_percent_of_their_mean_size": 8.6}}}]}